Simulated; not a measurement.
{"title": "On CuCl₂(001), one Cu atom takes 2 NH₂ in exchange for the surface's halide", "sort": "ligand exchange", "process": "A model of a step in thermal atomic layer etching. Materials and reagents are varied systematically, so this pair needn't be a known or workable etch.", "surface": "CuCl₂(001). The reacting atom is one of the top Cu atoms, chosen for its low coordination. It starts with 4 Cl as neighbours, of which no Cl is terminal.", "notation": "Each energy is that of its equation's right side less the left, so it's negative where energy is released. What isn't in square brackets is a gas.", "series": [{"series": "On chlorides, heavier halides and chlorinated surfaces, a metal atom takes 2 NH₂ in exchange for the surface's halide", "what_changes": "the surface", "here": "CuCl₂(001)"}, {"series": "On CuCl₂(001), one Cu atom takes 2 of an anionic ligand in exchange for the surface's halide", "what_changes": "the ligand", "here": "NH₂"}, {"series": "On CuCl₂(001), one Cu atom takes one NH₂ after another", "what_changes": "their number", "here": 2}, {"series": "On chlorides, heavier halides and chlorinated surfaces, a metal atom takes as many NH₂ as its valence", "what_changes": "the surface", "here": "CuCl₂(001)"}], "method": {"slab": "The slab was cut from the crystal, at r²SCAN+rVV10's lattice, as a stoichiometric and nonpolar one whose ending the learned potential PET-MAD chose. Both its sides were relaxed in r²SCAN+rVV10 before its lowest atoms were held. Its ions start in high spin, all parallel. The searches for lower electronic states keep that order, and no Hubbard U is used. For this record DFT relaxed all but the 30 held atoms of the slab's 90 (Cu₃₀Cl₆₀), in a periodic cell of 13.04 by 13.04 Å at 101° (1.67 nm²) that is 27.5 Å high.", "dft": "Plane-wave PAW DFT in our DFT code, with a cutoff of 570 eV (around which the plane waves fade out), the Γ point alone, Gaussian smearing of 0.02 eV and a dipole correction. Each gas is one molecule in a box, at the same cutoff. Structures were converged on r²SCAN+rVV10's own forces, to 0.03 eV/Å unless a doubt says otherwise, by our optimiser, in which a learned potential only chooses the next point. Each energy is then a single point with a search for lower electronic states, magnetic ones included. The values in HSE06-D3(BJ), rev-vdW-DF2 and RPBE are such single points on r²SCAN+rVV10's structures, and not those methods' own minima or saddles. RPBE has no dispersion term, so can put a state that dispersion binds, as it does a large adsorbed molecule, far too high.", "search": "Each changed surface was searched with the potential PET-MAD-S 1.6, learned from r²SCAN without spin, with D3(BJ) added, in 144 to 480 relaxations from random starts, short hot dynamics, ligands placed anew and hops of anions. The lowest forms were then annealed and ranked again by a second learned potential, for further starts. Only forms in which every ligand is whole and bonded to the reacting atom, and no other metal atom has moved by over 1.6 Å, were counted. Those counts include a deeper search, from new starts and with more moves of anions, for the surface with 2 NH₂ on its Cu atom and 2 Cl fewer and the surface without its Cu atom and 2 Cl. The vacancy was also searched without the limit on moves, which gained 0.1 eV at most. More starts were then made from these states' forms and their relatives' (with other ligands, or more or fewer, on this slab or a like one), and most were first relaxed and ranked with a second learned potential. Such a start led DFT to the given form of [the surface with 2 NH₂ on its Cu atom and 2 Cl fewer]. This record's counts and times leave out that ranking, and the starts that weren't kept. Molecules' shapes and spins were searched with the learned potential OrbMol-v2. DFT relaxed the lowest one or few of each, and its own lowest is given. A lower form may exist.", "crystal": "The bulk crystal is CuCl₂ in the space group C2/m, relaxed in r²SCAN+rVV10, with a 7×7×4 mesh of k-points. It starts as a ferromagnet, and its largest moment in μB ends at 0.7 in HSE06-D3(BJ), 0.5 in RPBE, 0.5 in rev-vdW-DF2 and 0.6 in r²SCAN+rVV10."}, "known_errors": ["This sort missed our check against the temperatures at which chlorosilanes and TiCl₄ begin to etch fluoride powders, which tests only an order. Over 17 cases, the energy of an atom's whole removal from one flat face in r²SCAN+rVV10 put 28 of 38 like pairs (74%) in the measured order, where the mark was 75% and chance gives 50%. Those cases rest on seven slabs, and no other ligand or sort of surface was tested.", "A search with twice the effort and another seed led DFT to a form of one of the changed surfaces over 0.1 eV lower in 11 of 46 repeated cases (by up to 1.33 eV). Those repeats were made without any deeper search. On halides, slabs with 1.5 to 2.1 times the atoms changed 12 cases' energies by 0.076 eV on average (2.1% of their mean size), and by at most 0.22. VASP, on the same structures and where it found the same total moments, changed 26 cases' energies by 0.035 eV on average (1.3% of their mean size), and by at most 0.18. A finer k-mesh changed 24 cases' energies by 0.007 eV on average (0.2% of their mean size), and by at most 0.08.", "With two or more ligands on the atom, one search alone can miss a far lower form. ", "Molecules and crystals passed our check of the changes between like cases, against measured or tabulated enthalpies, which include the vibrations that these energies lack. r²SCAN+rVV10's mean errors, with their shares of the enthalpies' mean size, were 0.17 eV (5%) for 19 sublimations of halides, 0.10 eV (9%) for 13 gaseous dimers and adducts, 0.31 eV (33%) for 9 gas reactions that each exchange two to four F for Cl (half of it from InF₃ alone) and 0.33 eV (35%) for 4 reactions that form gaseous acetylacetonates. In the first two groups its values mostly lie above the enthalpies. On r²SCAN+rVV10's structures the four shares were 4, 8, 50 and 52% in HSE06-D3(BJ); 11, 10, 39 and 46% in rev-vdW-DF2; 43, 42, 41 and 53% in RPBE; 4, 5, 35 and 24% in ωB97M-V.", "Energies are electronic ones, extrapolated to no smearing, with no zero-point, thermal or entropy terms and no spin–orbit coupling. They hold for this slab and coverage, and the slab's size wasn't varied for this case.", "These are differences between minima. No barrier was calculated, nor any decomposition of the ligands, and each gas is the one written molecule, though some would condense or form larger ones."], "doubts": ["Some of these results are doubtful; see the notes after them."], "values": [{"quantity": "energy to take up the last ligand from its acid", "definition": "[the surface with 1 NH₂ on its Cu atom and 1 Cl fewer] + NH₃ → [the surface with 2 NH₂ on its Cu atom and 2 Cl fewer] + HCl", "eV": {"r²SCAN+rVV10": 0.61, "HSE06-D3(BJ)": 0.66, "RPBE": 0.44}}, {"quantity": "energy for the atom to leave with its ligands", "definition": "[the surface with 2 NH₂ on its Cu atom and 2 Cl fewer] → [the surface without its Cu atom and 2 Cl] + Cu(NH₂)₂", "eV": {"r²SCAN+rVV10": 3.9, "HSE06-D3(BJ)": 4.07, "rev-vdW-DF2": 3.21, "RPBE": 1.8}, "agreement": "The 3 methods with dispersion agree on the sign, and span 0.86 eV, or 22% of r²SCAN+rVV10's value. RPBE, without dispersion, has the same sign as r²SCAN+rVV10."}, {"quantity": "energy for the atom to leave as its plain halide", "definition": "[the starting surface] → [the surface without its Cu atom and 2 Cl] + CuCl₂", "eV": {"r²SCAN+rVV10": 3.57, "HSE06-D3(BJ)": 3.71, "rev-vdW-DF2": 2.79, "RPBE": 1.26}, "agreement": "The 3 methods with dispersion agree on the sign, and span 0.92 eV, or 26% of r²SCAN+rVV10's value. RPBE, without dispersion, has the same sign as r²SCAN+rVV10."}, {"quantity": "energy of the whole removal from this site", "definition": "[the starting surface] + 2 NH₃ → [the surface without its Cu atom and 2 Cl] + Cu(NH₂)₂ + 2 HCl", "eV": {"r²SCAN+rVV10": 5.05, "HSE06-D3(BJ)": 5.32, "rev-vdW-DF2": 4.11, "RPBE": 2.67}, "agreement": "The 3 methods with dispersion agree on the sign, and span 1.21 eV, or 24% of r²SCAN+rVV10's value. RPBE, without dispersion, has the same sign as r²SCAN+rVV10."}, {"quantity": "energy of the whole removal from the bulk crystal", "definition": "[one Cu atom's share of the bulk crystal] + 2 NH₃ → Cu(NH₂)₂ + 2 HCl", "eV": {"r²SCAN+rVV10": 3.49, "HSE06-D3(BJ)": 3.72, "rev-vdW-DF2": 2.88, "RPBE": 1.95}, "agreement": "The 3 methods with dispersion agree on the sign, and span 0.84 eV, or 24% of r²SCAN+rVV10's value. RPBE, without dispersion, has the same sign as r²SCAN+rVV10."}], "notes": ["In 4 of the slabs the program warned of a lower magnetic state than the order that is kept.", "With 1 NH₂, 1 NH₂ lies under the surface, and no way there was calculated. So that state's energy isn't that of binding on top.", "For the surface with 2 NH₂ on its Cu atom and 2 Cl fewer, a form whose total moment is 1 μB smaller lies only 0.18 eV higher in r²SCAN+rVV10. The other methods didn't calculate it.", "With 2 NH₂, 1 NH₂ lies under the surface, and no way there was calculated. So that state's energy isn't that of binding on top.", "In RPBE and rev-vdW-DF2 a slab has next to no gap where r²SCAN+rVV10 gives it one, so those values are less sure.", "HSE06-D3(BJ)'s values are less sure, since the program warned of the surface with 2 NH₂ on its Cu atom and 2 Cl fewer and the surface without its Cu atom and 2 Cl (lower energy magnetic state).", "rev-vdW-DF2's values are less sure, since the program warned of the starting surface, the surface with 1 NH₂ on its Cu atom and 1 Cl fewer, the surface with 2 NH₂ on its Cu atom and 2 Cl fewer, the surface without its Cu atom and 2 Cl and CuCl₂ (lower energy magnetic state, fractionally occupied shell).", "RPBE's values are less sure, since the program warned of the starting surface, the surface with 1 NH₂ on its Cu atom and 1 Cl fewer, the surface with 2 NH₂ on its Cu atom and 2 Cl fewer, the surface without its Cu atom and 2 Cl and CuCl₂ (lower energy magnetic state, changed orbitals)."], "states": {"about": "All of these are r²SCAN+rVV10's, unless a key names another method. An atom's number is its place in the cell, and a bonded neighbour is any atom within about 1.3 times the sum of the covalent radii. Atoms' moments are Hirshfeld's. A slab's gap and edges are those of the whole thin slab at its k-points, surface states and underside included, so they aren't the material's own. Where a molecule has no bound empty level, its LUMO is a state of its box. The dipole is the whole cell's, and is positive where its positive end is on top. Numbers differ from state to state. Positions are those of the reacting atom, its ligands and their bonded neighbours, or of the atoms around a vacancy, with the vacuum along +z.", "each": [{"state": "the starting surface", "formula": "Cu₃₀Cl₆₀", "bonded_neighbours_Å": {"Cu22": "Cl46 2.28, Cl54 2.28, Cl73 2.28, Cl81 2.28"}, "bonds_that_tie_it_to_the_surface_Å": {"Cu22": [2.28, 2.28, 2.28, 2.28]}, "bader_charges_e": {"Cu22": 1.01}, "moments_muB": {"cell": 30.0, "Cu22": 0.58, "sizes on the other Cu": "0.58 to 0.58"}, "gap_eV": {"r²SCAN+rVV10": 0.87, "HSE06-D3(BJ)": 2.53}, "band_edges_from_the_vacuum_eV": {"r²SCAN+rVV10": {"highest_filled": -7.12, "lowest_empty": -6.25}, "HSE06-D3(BJ)": {"highest_filled": -7.99, "lowest_empty": -5.46}}, "dipole_e_Å": 0.0, "positions_Å": "Cu22 5.84 7.99 13.11; Cl46 7.50 8.77 11.75; Cl54 5.40 6.21 11.75; Cl73 6.27 9.77 14.47; Cl81 4.18 7.21 14.47"}, {"state": "the surface with 1 NH₂ on its Cu atom and 1 Cl fewer", "formula": "Cu₃₀NH₂Cl₅₉", "other_starts_relaxed_by_dft_lie_higher_by_eV": [0.72, 0.72], "bonded_neighbours_Å": {"Cu22": "N90 1.95, Cl80 2.31, Cl72 2.31, Cl53 2.33"}, "bonds_that_tie_it_to_the_surface_Å": {"Cu22": [2.31, 2.31, 2.33]}, "ligands'_bonds_to_metal_atoms_Å": ["NH₂: N90–Cu18 1.95, N90–Cu22 1.95"], "rise_from_its_starting_place_Å": -0.01, "bader_charges_e": {"Cu22": 1.02, "N90": -1.12, "sum over the ligands": -0.36}, "moments_muB": {"cell": 30.0, "Cu22": 0.59, "N90": 0.24, "sizes on the other Cu": "0.57 to 0.59"}, "gap_eV": {"r²SCAN+rVV10": 0.44, "HSE06-D3(BJ)": 2.13}, "dipole_e_Å": -0.16}, {"state": "the surface with 2 NH₂ on its Cu atom and 2 Cl fewer", "formula": "Cu₃₀N₂H₄Cl₅₈", "other_starts_relaxed_by_dft_lie_higher_by_eV": [0.18, 0.33, 0.6], "bonded_neighbours_Å": {"Cu22": "N92 1.96, N89 1.96, Cl53 2.37, Cl72 2.38"}, "bonds_that_tie_it_to_the_surface_Å": {"Cu22": [2.37, 2.38]}, "ligands'_bonds_to_metal_atoms_Å": ["NH₂: N89–Cu22 1.96, N89–Cu25 1.95", "NH₂: N92–Cu18 1.94, N92–Cu22 1.96"], "rise_from_its_starting_place_Å": -0.02, "bader_charges_e": {"Cu22": 1.03, "N89": -1.13, "N92": -1.13, "sum over the ligands": -0.77}, "moments_muB": {"cell": 30.0, "Cu22": 0.62, "N89": 0.2, "N92": 0.2, "sizes on the other Cu": "0.57 to 0.59"}, "gap_eV": {"r²SCAN+rVV10": 0.18, "HSE06-D3(BJ)": 1.89}, "band_edges_from_the_vacuum_eV": {"r²SCAN+rVV10": {"highest_filled": -6.43, "lowest_empty": -6.25}, "HSE06-D3(BJ)": {"highest_filled": -7.35, "lowest_empty": -5.46}}, "dipole_e_Å": 0.0, "positions_Å": "Cu18 7.77 10.47 13.15; Cu22 5.81 8.02 13.09; Cu25 3.86 5.56 13.04; Cl53 5.59 6.17 11.62; Cl72 6.05 9.84 14.59; N89 4.47 7.05 14.13; H90 3.72 7.62 14.50; H91 4.92 6.65 14.96; N92 7.16 8.99 12.05; H93 6.72 9.39 11.22; H94 7.91 8.41 11.67"}, {"state": "NH₃", "formula": "NH₃", "bonded_neighbours_Å": {"H1": "N2 1.01"}, "bader_charges_e": {"H1": 0.35, "N2": -1.05}}, {"state": "HCl", "formula": "HCl", "bonded_neighbours_Å": {"H1": "Cl2 1.28"}, "bader_charges_e": {"H1": 0.29, "Cl2": -0.29}}, {"state": "the surface without its Cu atom and 2 Cl", "formula": "Cu₂₉Cl₅₈", "other_starts_relaxed_by_dft_lie_higher_by_eV": [0.18, 0.59], "bonded_neighbours_Å": {"Cl53": "Cu24 2.13, Cu10 2.65", "Cl45": "Cu18 2.13, Cu6 2.65", "Cu24": "Cl53 2.13, Cl84 2.23, Cl61 2.26, Cl81 2.55", "Cu18": "Cl45 2.13, Cl69 2.23, Cl39 2.26, Cl70 2.55", "Cu10": "Cl54 2.27, Cl51 2.28, Cl62 2.29, Cl59 2.32, Cl53 2.65", "Cu6": "Cl54 2.27, Cl51 2.28, Cl46 2.29, Cl43 2.32, Cl45 2.65"}, "moments_muB": {"cell": 29.0, "sizes on the other Cu": "0.57 to 0.59"}, "gap_eV": {"r²SCAN+rVV10": 0.5, "HSE06-D3(BJ)": 2.05}, "dipole_e_Å": 0.07, "positions_Å": "Cu6 9.26 7.32 13.03; Cu10 7.19 4.78 13.03; Cu18 7.91 10.75 12.78; Cu24 3.55 5.42 12.78; Cl45 7.45 8.87 11.88; Cl53 5.30 6.25 11.88"}, {"state": "Cu(NH₂)₂", "formula": "CuN₂H₄", "bonded_neighbours_Å": {"Cu1": "N5 1.76, N2 1.76"}, "bader_charges_e": {"Cu1": 0.77, "N2": -1.12, "N5": -1.12}, "moments_muB": {"molecule": 1.0, "Cu1": 0.36, "N2": 0.29, "N5": 0.29}, "homo_lumo_gap_eV": {"r²SCAN+rVV10": 1.58, "HSE06-D3(BJ)": 2.75}, "positions_Å": "Cu1 8.00 7.99 8.49; N2 7.57 7.74 10.18; H3 8.00 7.06 10.79; H4 6.87 8.26 10.69; N5 8.41 8.24 6.81; H6 9.12 7.72 6.30; H7 8.00 8.92 6.19"}, {"state": "CuCl₂", "formula": "CuCl₂", "bonded_neighbours_Å": {"Cu1": "Cl2 2.03, Cl3 2.03"}, "bader_charges_e": {"Cu1": 0.87, "Cl3": -0.43}, "moments_muB": {"molecule": 1.0, "Cu1": 0.49, "Cl2": 0.26, "Cl3": 0.26}}]}, "notes_on_the_results": {"doubts": ["In the surface with 2 NH₂ on its Cu atom and 2 Cl fewer the gap has closed, or nearly, so electrons have probably moved in a way that this functional and cell describe poorly."]}, "run_times": ["r²SCAN+rVV10 relaxation in our DFT code, with the learned potential PET-MAD choosing the steps, 15 runs (87 to 94 atoms): 189 to 1,147 s each on 16 vCPUs (AMD EPYC, Intel Xeon, Intel Xeon 6975P-C).", "r²SCAN+rVV10 single point in our DFT code, with a search for lower electronic states, 15 runs (87 to 94 atoms): 120 to 1,611 s each on 16 vCPUs (AMD EPYC, AMD EPYC 9755, Intel Xeon, Intel Xeon Platinum 8259CL).", "search for low forms with the learned potential PET-MAD and D3(BJ), 7 runs (87 to 94 atoms): 548 to 2,179 s each on 16 vCPUs (AMD EPYC, Intel Xeon).", "search for low forms with the learned potential PET-MAD and D3(BJ) (90 atoms): 885 s on 32 vCPUs (Intel Xeon).", "rev-vdW-DF2 single point in our DFT code, with a search for lower electronic states, 5 runs (87 to 94 atoms): 92 to 435 s each on 16 vCPUs (AMD EPYC, AMD EPYC 9755, Intel Xeon).", "RPBE single point in our DFT code, with a search for lower electronic states, 5 runs (87 to 94 atoms): 75 to 181 s each on 16 vCPUs (AMD EPYC, AMD EPYC 9755, Intel Xeon).", "HSE06-D3(BJ) single point in our DFT code, with a search for lower electronic states, 3 runs (87 to 90 atoms): 19 to 24 s each on one H200.", "anneals by molecular dynamics, and relaxations with a learned potential, and not DFT, 4 runs (87 to 94 atoms): 73 to 120 s each on one shared H100.", "HSE06-D3(BJ) single point in our DFT code, with a search for lower electronic states, 2 runs (92 to 94 atoms): 25 s each on one H100.", "search for a molecule's low forms with the learned potential OrbMol-v2, 4 runs (2 to 7 atoms): 9 to 25 s each on 8 vCPUs (AMD EPYC).", "r²SCAN+rVV10 relaxation of a molecule in our DFT code, with the learned potential OrbMol-v2 choosing the steps, 4 runs (2 to 7 atoms): 13 to 143 s each on 16 vCPUs (AMD EPYC, Intel Xeon).", "r²SCAN+rVV10 single point of a molecule in our DFT code, with a search for lower electronic states, 4 runs (2 to 7 atoms): 37 to 81 s each on 8 vCPUs (AMD EPYC, Intel Xeon).", "rev-vdW-DF2 single point of a molecule in our DFT code, with a search for lower electronic states, 4 runs (2 to 7 atoms): 21 to 66 s each on 8 vCPUs (AMD EPYC, Intel Xeon).", "RPBE single point of a molecule in our DFT code, with a search for lower electronic states, 4 runs (2 to 7 atoms): 9 to 74 s each on 8 vCPUs (AMD EPYC, Intel Xeon).", "HSE06-D3(BJ) single point of a molecule in our DFT code, with a search for lower electronic states, 2 runs (2 to 4 atoms): 17 to 54 s each on 8 vCPUs (AMD EPYC, Intel Xeon).", "ωB97M-V single point of a molecule in our DFT code, with a search for lower electronic states, 2 runs (2 to 4 atoms): 60 to 191 s each on 8 vCPUs (AMD EPYC, Intel Xeon).", "HSE06-D3(BJ) single point of a molecule in our DFT code, with a search for lower electronic states (7 atoms): 21 s on one H100.", "ωB97M-V single point of a molecule in our DFT code, with a search for lower electronic states (7 atoms): 17 s on one H100.", "HSE06-D3(BJ) single point of a molecule in our DFT code, with a search for lower electronic states (3 atoms): 17 s on one H200.", "ωB97M-V single point of a molecule in our DFT code, with a search for lower electronic states (3 atoms): 19 s on one H200.", "r²SCAN+rVV10 single point of the bulk crystal in our DFT code, with a search for lower electronic states (3 atoms): 8 s on 16 vCPUs (AMD EPYC).", "rev-vdW-DF2 single point of the bulk crystal in our DFT code, with a search for lower electronic states (3 atoms): 7 s on 16 vCPUs (AMD EPYC).", "RPBE single point of the bulk crystal in our DFT code, with a search for lower electronic states (3 atoms): 7 s on 16 vCPUs (AMD EPYC).", "HSE06-D3(BJ) single point of the bulk crystal in our DFT code, with a search for lower electronic states (3 atoms): 12 s on one H100."]}